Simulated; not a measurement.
{"formula": "YRh2B2", "space_group": "Fddd", "property": "plasma frequency and Fermi velocity", "method": {"name": "r²SCAN", "program": "The DFT code and BoltzTraP2 26.3.1", "known_error": "In our tests on 28 metals, its plasma frequencies missed the measured ones by 13% in the median and were mostly too high, most of all in the magnets Fe and FeSn, at 1.7 and 2.6 times the measured."}, "notes": ["BoltzTraP2 interpolated the bands from 1555 irreducible k-points. The sums over the Fermi surface are at 300 K, without spin–orbit coupling. The plasma frequency is Drude's, unscreened. All electrons are taken to have one mean free path λ, which isn't calculated. Correlations that make electrons heavier are left out."], "caution": "The crystal's structure or ground state is in some doubt; see the notes after the results.", "values": {"plasma_frequency_eV": 3.89, "rms_fermi_velocity_1e5_m_per_s": 4.6, "resistivity_times_mean_free_path_1e-16_ohm_m2": 16.0, "lowest_plasma_frequency_eV": 3.03, "highest_plasma_frequency_eV": 5.05, "resistivity_times_mean_free_path_along_best_axis_1e-16_ohm_m2": 9.82, "resistivity_times_mean_free_path_along_worst_axis_1e-16_ohm_m2": 26.3}, "structure": {"origin_choice": 2, "cell": {"a": 6.19, "b": 9.138, "c": 10.078}, "sites": [["Y", "8a", 0.125, 0.125, 0.125], ["Rh", "16g", 0.125, 0.125, 0.4915], ["B", "16f", 0.125, 0.4403, 0.125]], "relaxed_in": "r²SCAN", "starting_structure": "a calculated one from the Open Quantum Materials Database"}, "ground_state": {"method": "r²SCAN", "program": "dft", "energy_above_hull_meV_per_atom": 24, "magnetic_order": "none"}, "notes_on_the_results": {"notes": ["The plasma frequency is 5.05 eV along a, 3.26 along c and 3.03 along b, with a root mean square of 3.89. On their own k-mesh, these sums have 0.39 states per eV and atom at the Fermi level.", "The resistivity times λ is 9.82 × 10⁻¹⁶ Ω m² along a, 20.9 along c and 26.3 along b, with a harmonic mean of 16.0.", "The remaining notes are on the crystal's structure and ground state.", "Learned potentials relaxed some other structures of this formula and put them higher, and DFT didn't calculate them, so one may still be lower."]}, "run_times": {"this_property": ["r²SCAN single point with band energies, 8 runs (10 atoms, 7×7×7 k-mesh): from 8 s (bands at 280 k-points) to 15 s (bands at 636 k-points) on 16 vCPUs (AMD EPYC), summing to 1.7 min.", "BoltzTraP2, band interpolation and Boltzmann transport, 4 runs (10 atoms, 6 bands): from 4 s (99 irreducible k-points) to 14 s (1,555 irreducible k-points) on 4 vCPUs (Intel Xeon), summing to 29 s.", "Together these used 29 vCPU-minutes."]}}